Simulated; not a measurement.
{"series": "Exchange of hydroxide, oxide or water for L, with a charge of 0, to give Si(IV) with 1 × L, at a net charge of −2", "what_changes": "the ligand L", "about": "These values are gathered from the members' own records, and the series may have further members that aren't given here. A pair of members is compared in the methods that have both. The methods disagree on it if two put it in opposite orders, each by more than any stated margin, and it's otherwise too close to tell if one is within that margin. Signs are counted likewise. A percentage is null where the mean size is within the margin. Agreement between methods doesn't show that they're right.", "quantities": [{"quantity": "log₁₀ K of exchange, with 12 outer waters", "methods_and_checks": ["Single points in def2-TZVPD and SMD water, with any CCSD(T) in a local approximation (DLPNO) and near its basis limit, on B3LYP-D4's structures and vibrations of the lowest forms that a learned potential proposed, at 25 °C. Any CCSD(T) has ωB97M-V's outer waters. All methods share their arrangements, which scatter by about 6 kJ/mol a solute, so small differences between members may be chance. We found too few measured constants of this sort to check it. As a rough guide, this is the check of our binding constants. Against 553 binding constants that were measured, or follow from measured constants, ωB97M-V's values with 12 outer waters were 2.5 powers of ten off on average (50% of their mean size), with a mean error of +1.8."], "members": [{"member": "8-hydroxyquinolinate, as C₉H₇NO", "note": "[SiO₂(OH)₂]²⁻ + C₉H₇NO ⇌ [SiO₂(C₉H₆NO)(OH)]²⁻ + H₂O.", "ωB97M-V": 2.3, "PBE0-D3(BJ)": 1.2, "r²SCAN-D4": 1.1, "CCSD(T)": 2.4}, {"member": "L-lactate, as C₃H₆O₃", "note": "[SiO₂(OH)₂]²⁻ + C₃H₆O₃ ⇌ [SiO(C₃H₄O₃)(OH)₂]²⁻ + H₂O.", "ωB97M-V": 7.0, "PBE0-D3(BJ)": 6.1, "r²SCAN-D4": 4.2, "CCSD(T)": 7.1}, {"member": "L-malate, as C₄H₆O₅", "note": "[SiO₂(OH)₂]²⁻ + C₄H₆O₅ ⇌ [Si(C₄H₃O₅)(OH)₃]²⁻ + H₂O.", "ωB97M-V": 12.3, "PBE0-D3(BJ)": 10.1, "r²SCAN-D4": 8.4}, {"member": "L-tartrate, as C₄H₆O₆", "note": "[SiO₂(OH)₂]²⁻ + C₄H₆O₆ ⇌ [Si(C₄H₃O₆)(OH)₃]²⁻ + H₂O.", "ωB97M-V": 18.5, "PBE0-D3(BJ)": 15.6, "r²SCAN-D4": 14.3, "CCSD(T)": 18.5}, {"member": "acetate, as C₂H₄O₂", "note": "[SiO₂(OH)₂]²⁻ + C₂H₄O₂ ⇌ [SiO₂(C₂H₃O₂)(OH)]²⁻ + H₂O.", "ωB97M-V": 0.1, "PBE0-D3(BJ)": -1.0, "r²SCAN-D4": -1.3, "CCSD(T)": -0.2}, {"member": "acetohydroxamate, as C₂H₅NO₂", "note": "[SiO₂(OH)₂]²⁻ + C₂H₅NO₂ ⇌ [SiO(C₂H₃NO₂)(OH)₂]²⁻ + H₂O.", "ωB97M-V": -0.3, "PBE0-D3(BJ)": -1.1, "r²SCAN-D4": -1.4, "CCSD(T)": 1.5}, {"member": "catecholate, as C₆H₆O₂", "note": "[SiO₂(OH)₂]²⁻ + C₆H₆O₂ ⇌ [SiO(C₆H₄O₂)(OH)₂]²⁻ + H₂O.", "ωB97M-V": 0.9, "PBE0-D3(BJ)": 1.8, "r²SCAN-D4": 0.4, "CCSD(T)": 1.6}, {"member": "citrate, as C₆H₈O₇", "note": "[SiO₂(OH)₂]²⁻ + C₆H₈O₇ ⇌ [Si(C₆H₅O₇)(OH)₃]²⁻ + H₂O.", "ωB97M-V": 14.4, "PBE0-D3(BJ)": 13.0, "r²SCAN-D4": 11.3, "CCSD(T)": 14.3}, {"member": "ethylene glycol, as C₂H₆O₂", "note": "[SiO₂(OH)₂]²⁻ + C₂H₆O₂ ⇌ [SiO₂(C₂H₅O₂)(OH)]²⁻ + H₂O.", "ωB97M-V": 0.7, "PBE0-D3(BJ)": 0.9, "r²SCAN-D4": 0.4, "CCSD(T)": 0.5}, {"member": "fluoride, as HF", "note": "[SiO₂(OH)₂]²⁻ + HF ⇌ [SiO₂F(OH)]²⁻ + H₂O.", "ωB97M-V": 5.2, "PBE0-D3(BJ)": 4.6, "r²SCAN-D4": 3.6, "CCSD(T)": 4.9}, {"member": "glycinate, as C₂H₅NO₂", "note": "[SiO₂(OH)₂]²⁻ + C₂H₅NO₂ + H₂O ⇌ [Si(C₂H₄NO₂)(OH)₅]²⁻.", "ωB97M-V": -7.6, "PBE0-D3(BJ)": -11.2, "r²SCAN-D4": -10.7, "CCSD(T)": -9.1}, {"member": "glycolate, as C₂H₄O₃", "note": "[SiO₂(OH)₂]²⁻ + C₂H₄O₃ ⇌ [SiO(C₂H₂O₃)(OH)₂]²⁻ + H₂O.", "ωB97M-V": 7.2, "PBE0-D3(BJ)": 6.5, "r²SCAN-D4": 4.7, "CCSD(T)": 7.2}, {"member": "malonate, as C₃H₄O₄", "note": "[SiO₂(OH)₂]²⁻ + C₃H₄O₄ ⇌ [Si(C₃H₂O₄)(OH)₄]²⁻. Its record lists a doubt.", "ωB97M-V": 6.2, "PBE0-D3(BJ)": 3.3, "r²SCAN-D4": 2.6, "CCSD(T)": 5.7}, {"member": "maltolate, as C₆H₆O₃", "note": "[SiO₂(OH)₂]²⁻ + C₆H₆O₃ ⇌ [SiO₂(C₆H₅O₃)(OH)]²⁻ + H₂O. Its record lists a doubt.", "ωB97M-V": 1.0, "PBE0-D3(BJ)": 0.2, "r²SCAN-D4": -0.3, "CCSD(T)": 1.2}, {"member": "oxalate, as C₂H₂O₄", "note": "[SiO₂(OH)₂]²⁻ + C₂H₂O₄ ⇌ [Si(C₂O₄)(OH)₄]²⁻.", "ωB97M-V": 9.5, "PBE0-D3(BJ)": 5.1, "r²SCAN-D4": 5.0, "CCSD(T)": 8.4}, {"member": "phenolate, as C₆H₆O", "note": "[SiO₂(OH)₂]²⁻ + C₆H₆O ⇌ [SiO₂(C₆H₅O)(OH)]²⁻ + H₂O.", "ωB97M-V": -1.9, "PBE0-D3(BJ)": -2.8, "r²SCAN-D4": -3.1, "CCSD(T)": -1.7}, {"member": "picolinate, as C₆H₅NO₂", "note": "[SiO₂(OH)₂]²⁻ + C₆H₅NO₂ ⇌ [SiO₂(C₆H₄NO₂)(OH)]²⁻ + H₂O.", "ωB97M-V": -8.9, "PBE0-D3(BJ)": -10.0, "r²SCAN-D4": -10.9, "CCSD(T)": -8.2}, {"member": "salicylate, as C₇H₆O₃", "note": "[SiO₂(OH)₂]²⁻ + C₇H₆O₃ ⇌ [SiO(C₇H₄O₃)(OH)₂]²⁻ + H₂O.", "ωB97M-V": 5.6, "PBE0-D3(BJ)": 3.8, "r²SCAN-D4": 2.0, "CCSD(T)": 6.4}, {"member": "silicate, as H₄SiO₄", "note": "[SiO₂(OH)₂]²⁻ + H₄SiO₄ ⇌ [SiO(H₂SiO₄)(OH)₂]²⁻ + H₂O.", "ωB97M-V": 2.6, "PBE0-D3(BJ)": 2.1, "r²SCAN-D4": 0.5, "CCSD(T)": 2.9}], "agreement": {"margin": 0.5, "all methods": {"on_each_member's_sign": {"agree": 13, "disagree": 1, "too_close_to_tell": 5}, "on_each_pair's_order": {"agree": 151, "disagree": 10, "too_close_to_tell": 10}}, "PBE0-D3(BJ) against ωB97M-V": {"on_each_member's_sign": {"agree": 16, "disagree": 0, "too_close_to_tell": 3}, "on_each_pair's_order": {"agree": 155, "disagree": 5, "too_close_to_tell": 11}, "mean_difference": -1.4, "mean_absolute_difference_as_percent_of_the_mean_size": 25.7, "mean_absolute_difference_in_changes_between_members_as_percent_of_their_mean_size": 18.3}, "r²SCAN-D4 against ωB97M-V": {"on_each_member's_sign": {"agree": 13, "disagree": 0, "too_close_to_tell": 6}, "on_each_pair's_order": {"agree": 159, "disagree": 1, "too_close_to_tell": 11}, "mean_difference": -2.32, "mean_absolute_difference_as_percent_of_the_mean_size": 39.2, "mean_absolute_difference_in_changes_between_members_as_percent_of_their_mean_size": 19.2}, "CCSD(T) against ωB97M-V": {"on_each_member's_sign": {"agree": 15, "disagree": 0, "too_close_to_tell": 3}, "on_each_pair's_order": {"agree": 141, "disagree": 3, "too_close_to_tell": 9}, "mean_difference": 0.05, "mean_absolute_difference_as_percent_of_the_mean_size": 8.9, "mean_absolute_difference_in_changes_between_members_as_percent_of_their_mean_size": 10.4}}}, {"quantity": "log₁₀ K of exchange, with no outer waters", "methods_and_checks": ["Single points in def2-TZVPD and SMD water, with any CCSD(T) in a local approximation (DLPNO) and near its basis limit, on B3LYP-D4's structures and vibrations of the lowest forms that a learned potential proposed, at 25 °C. Each species' form was chosen by ωB97M-V, allowing for outer waters, and so needn't be its lowest without them, or in another method. We found too few measured constants of this sort to check it. As a rough guide, this is the check of our binding constants. Against 553 binding constants that were measured, or follow from measured constants, ωB97M-V's values with no outer waters were 9.3 powers of ten off on average (185% of their mean size), with a mean error of +9.3."], "members": [{"member": "8-hydroxyquinolinate, as C₉H₇NO", "note": "[SiO₂(OH)₂]²⁻ + C₉H₇NO ⇌ [SiO₂(C₉H₆NO)(OH)]²⁻ + H₂O.", "ωB97M-V": -2.5, "PBE0-D3(BJ)": -2.6, "r²SCAN-D4": -2.1, "LC-ωPBE-D3(BJ)": -2.7, "CCSD(T)": -2.4}, {"member": "L-lactate, as C₃H₆O₃", "note": "[SiO₂(OH)₂]²⁻ + C₃H₆O₃ ⇌ [SiO(C₃H₄O₃)(OH)₂]²⁻ + H₂O.", "ωB97M-V": 14.3, "PBE0-D3(BJ)": 14.8, "r²SCAN-D4": 14.9, "LC-ωPBE-D3(BJ)": 14.6, "CCSD(T)": 14.4}, {"member": "L-malate, as C₄H₆O₅", "note": "[SiO₂(OH)₂]²⁻ + C₄H₆O₅ ⇌ [Si(C₄H₃O₅)(OH)₃]²⁻ + H₂O.", "ωB97M-V": 24.4, "PBE0-D3(BJ)": 25.5, "r²SCAN-D4": 25.5, "LC-ωPBE-D3(BJ)": 25.2, "CCSD(T)": 24.1}, {"member": "L-tartrate, as C₄H₆O₆", "note": "[SiO₂(OH)₂]²⁻ + C₄H₆O₆ ⇌ [Si(C₄H₃O₆)(OH)₃]²⁻ + H₂O.", "ωB97M-V": 30.2, "PBE0-D3(BJ)": 30.4, "r²SCAN-D4": 30.6, "LC-ωPBE-D3(BJ)": 31.1, "CCSD(T)": 30.2}, {"member": "acetate, as C₂H₄O₂", "note": "[SiO₂(OH)₂]²⁻ + C₂H₄O₂ ⇌ [SiO₂(C₂H₃O₂)(OH)]²⁻ + H₂O.", "ωB97M-V": 0.1, "PBE0-D3(BJ)": 0.2, "r²SCAN-D4": 0.2, "LC-ωPBE-D3(BJ)": 0.2, "CCSD(T)": -0.2}, {"member": "acetohydroxamate, as C₂H₅NO₂", "note": "[SiO₂(OH)₂]²⁻ + C₂H₅NO₂ ⇌ [SiO(C₂H₃NO₂)(OH)₂]²⁻ + H₂O.", "ωB97M-V": 4.9, "PBE0-D3(BJ)": 4.2, "r²SCAN-D4": 5.0, "LC-ωPBE-D3(BJ)": 3.3, "CCSD(T)": 6.7}, {"member": "catecholate, as C₆H₆O₂", "note": "[SiO₂(OH)₂]²⁻ + C₆H₆O₂ ⇌ [SiO(C₆H₄O₂)(OH)₂]²⁻ + H₂O.", "ωB97M-V": 7.7, "PBE0-D3(BJ)": 8.8, "r²SCAN-D4": 9.3, "LC-ωPBE-D3(BJ)": 7.9, "CCSD(T)": 8.4}, {"member": "citrate, as C₆H₈O₇", "note": "[SiO₂(OH)₂]²⁻ + C₆H₈O₇ ⇌ [Si(C₆H₅O₇)(OH)₃]²⁻ + H₂O.", "ωB97M-V": 29.6, "PBE0-D3(BJ)": 31.4, "r²SCAN-D4": 31.1, "LC-ωPBE-D3(BJ)": 31.4, "CCSD(T)": 29.5}, {"member": "ethylene glycol, as C₂H₆O₂", "note": "[SiO₂(OH)₂]²⁻ + C₂H₆O₂ ⇌ [SiO₂(C₂H₅O₂)(OH)]²⁻ + H₂O.", "ωB97M-V": 1.6, "PBE0-D3(BJ)": 2.2, "r²SCAN-D4": 2.7, "LC-ωPBE-D3(BJ)": 1.7, "CCSD(T)": 1.4}, {"member": "fluoride, as HF", "note": "[SiO₂(OH)₂]²⁻ + HF ⇌ [SiO₂F(OH)]²⁻ + H₂O.", "ωB97M-V": 10.4, "PBE0-D3(BJ)": 10.2, "r²SCAN-D4": 10.7, "LC-ωPBE-D3(BJ)": 10.4, "CCSD(T)": 10.2}, {"member": "glycinate, as C₂H₅NO₂", "note": "[SiO₂(OH)₂]²⁻ + C₂H₅NO₂ + H₂O ⇌ [Si(C₂H₄NO₂)(OH)₅]²⁻.", "ωB97M-V": -0.5, "PBE0-D3(BJ)": -1.7, "r²SCAN-D4": -0.7, "LC-ωPBE-D3(BJ)": -1.5, "CCSD(T)": -2.0}, {"member": "glycolate, as C₂H₄O₃", "note": "[SiO₂(OH)₂]²⁻ + C₂H₄O₃ ⇌ [SiO(C₂H₂O₃)(OH)₂]²⁻ + H₂O.", "ωB97M-V": 15.1, "PBE0-D3(BJ)": 15.6, "r²SCAN-D4": 15.7, "LC-ωPBE-D3(BJ)": 15.4, "CCSD(T)": 15.1}, {"member": "malonate, as C₃H₄O₄", "note": "[SiO₂(OH)₂]²⁻ + C₃H₄O₄ ⇌ [Si(C₃H₂O₄)(OH)₄]²⁻. Its record lists a doubt.", "ωB97M-V": 20.5, "PBE0-D3(BJ)": 21.1, "r²SCAN-D4": 22.1, "LC-ωPBE-D3(BJ)": 20.4, "CCSD(T)": 20.0}, {"member": "maltolate, as C₆H₆O₃", "note": "[SiO₂(OH)₂]²⁻ + C₆H₆O₃ ⇌ [SiO₂(C₆H₅O₃)(OH)]²⁻ + H₂O. Its record lists a doubt.", "ωB97M-V": -1.7, "PBE0-D3(BJ)": -2.4, "r²SCAN-D4": -2.0, "LC-ωPBE-D3(BJ)": -2.0, "CCSD(T)": -1.5}, {"member": "oxalate, as C₂H₂O₄", "note": "[SiO₂(OH)₂]²⁻ + C₂H₂O₄ ⇌ [Si(C₂O₄)(OH)₄]²⁻.", "ωB97M-V": 22.2, "PBE0-D3(BJ)": 21.4, "r²SCAN-D4": 22.2, "LC-ωPBE-D3(BJ)": 22.4, "CCSD(T)": 21.1}, {"member": "phenolate, as C₆H₆O", "note": "[SiO₂(OH)₂]²⁻ + C₆H₆O ⇌ [SiO₂(C₆H₅O)(OH)]²⁻ + H₂O.", "ωB97M-V": -1.2, "PBE0-D3(BJ)": -1.2, "r²SCAN-D4": -0.9, "LC-ωPBE-D3(BJ)": -1.2, "CCSD(T)": -1.0}, {"member": "picolinate, as C₆H₅NO₂", "note": "[SiO₂(OH)₂]²⁻ + C₆H₅NO₂ ⇌ [SiO₂(C₆H₄NO₂)(OH)]²⁻ + H₂O.", "ωB97M-V": -4.1, "PBE0-D3(BJ)": -3.9, "r²SCAN-D4": -3.7, "LC-ωPBE-D3(BJ)": -4.1, "CCSD(T)": -3.4}, {"member": "salicylate, as C₇H₆O₃", "note": "[SiO₂(OH)₂]²⁻ + C₇H₆O₃ ⇌ [SiO(C₇H₄O₃)(OH)₂]²⁻ + H₂O.", "ωB97M-V": 12.8, "PBE0-D3(BJ)": 12.6, "r²SCAN-D4": 12.2, "LC-ωPBE-D3(BJ)": 13.4, "CCSD(T)": 13.6}, {"member": "silicate, as H₄SiO₄", "note": "[SiO₂(OH)₂]²⁻ + H₄SiO₄ ⇌ [SiO(H₂SiO₄)(OH)₂]²⁻ + H₂O.", "ωB97M-V": 10.2, "PBE0-D3(BJ)": 10.6, "r²SCAN-D4": 10.7, "LC-ωPBE-D3(BJ)": 10.5, "CCSD(T)": 10.4}], "agreement": {"margin": 0.5, "all methods": {"on_each_member's_sign": {"agree": 17, "disagree": 0, "too_close_to_tell": 2}, "on_each_pair's_order": {"agree": 163, "disagree": 2, "too_close_to_tell": 6}}, "PBE0-D3(BJ) against ωB97M-V": {"on_each_member's_sign": {"agree": 17, "disagree": 0, "too_close_to_tell": 2}, "on_each_pair's_order": {"agree": 165, "disagree": 1, "too_close_to_tell": 5}, "mean_difference": 0.168, "mean_absolute_difference_as_percent_of_the_mean_size": 5.1, "mean_absolute_difference_in_changes_between_members_as_percent_of_their_mean_size": 6.5}, "r²SCAN-D4 against ωB97M-V": {"on_each_member's_sign": {"agree": 17, "disagree": 0, "too_close_to_tell": 2}, "on_each_pair's_order": {"agree": 165, "disagree": 0, "too_close_to_tell": 6}, "mean_difference": 0.5, "mean_absolute_difference_as_percent_of_the_mean_size": 5.5, "mean_absolute_difference_in_changes_between_members_as_percent_of_their_mean_size": 5.6}, "LC-ωPBE-D3(BJ) against ωB97M-V": {"on_each_member's_sign": {"agree": 17, "disagree": 0, "too_close_to_tell": 2}, "on_each_pair's_order": {"agree": 166, "disagree": 0, "too_close_to_tell": 5}, "mean_difference": 0.126, "mean_absolute_difference_as_percent_of_the_mean_size": 4.1, "mean_absolute_difference_in_changes_between_members_as_percent_of_their_mean_size": 5.7}, "CCSD(T) against ωB97M-V": {"on_each_member's_sign": {"agree": 17, "disagree": 0, "too_close_to_tell": 2}, "on_each_pair's_order": {"agree": 166, "disagree": 1, "too_close_to_tell": 4}, "mean_difference": 0.0316, "mean_absolute_difference_as_percent_of_the_mean_size": 4.2, "mean_absolute_difference_in_changes_between_members_as_percent_of_their_mean_size": 5.9}}}, {"quantity": "the product's shortest bond from the centre to that ligand, in Å", "methods_and_checks": ["B3LYP-D4 in C-PCM water, with no outer waters. Each species' form was chosen by ωB97M-V, allowing for outer waters, and so needn't be its lowest without them, or in another method."], "members": [{"member": "8-hydroxyquinolinate, as C₉H₇NO", "note": "In [SiO₂(C₉H₆NO)(OH)]²⁻.", "B3LYP-D4": 1.747}, {"member": "L-lactate, as C₃H₆O₃", "note": "In [SiO(C₃H₄O₃)(OH)₂]²⁻.", "B3LYP-D4": 1.676}, {"member": "L-malate, as C₄H₆O₅", "note": "In [Si(C₄H₃O₅)(OH)₃]²⁻.", "B3LYP-D4": 1.636}, {"member": "L-tartrate, as C₄H₆O₆", "note": "In [Si(C₄H₃O₆)(OH)₃]²⁻.", "B3LYP-D4": 1.68}, {"member": "acetate, as C₂H₄O₂", "note": "In [SiO₂(C₂H₃O₂)(OH)]²⁻.", "B3LYP-D4": 1.784}, {"member": "acetohydroxamate, as C₂H₅NO₂", "note": "In [SiO(C₂H₃NO₂)(OH)₂]²⁻.", "B3LYP-D4": 1.688}, {"member": "catecholate, as C₆H₆O₂", "note": "In [SiO(C₆H₄O₂)(OH)₂]²⁻.", "B3LYP-D4": 1.691}, {"member": "citrate, as C₆H₈O₇", "note": "In [Si(C₆H₅O₇)(OH)₃]²⁻.", "B3LYP-D4": 1.686}, {"member": "ethylene glycol, as C₂H₆O₂", "note": "In [SiO₂(C₂H₅O₂)(OH)]²⁻.", "B3LYP-D4": 1.711}, {"member": "fluoride, as HF", "note": "In [SiO₂F(OH)]²⁻.", "B3LYP-D4": 1.686}, {"member": "glycinate, as C₂H₅NO₂", "note": "In [Si(C₂H₄NO₂)(OH)₅]²⁻.", "B3LYP-D4": 2.154}, {"member": "glycolate, as C₂H₄O₃", "note": "In [SiO(C₂H₂O₃)(OH)₂]²⁻.", "B3LYP-D4": 1.681}, {"member": "malonate, as C₃H₄O₄", "note": "In [Si(C₃H₂O₄)(OH)₄]²⁻.", "B3LYP-D4": 2.042}, {"member": "maltolate, as C₆H₆O₃", "note": "In [SiO₂(C₆H₅O₃)(OH)]²⁻.", "B3LYP-D4": 1.75}, {"member": "oxalate, as C₂H₂O₄", "note": "In [Si(C₂O₄)(OH)₄]²⁻.", "B3LYP-D4": 1.94}, {"member": "phenolate, as C₆H₆O", "note": "In [SiO₂(C₆H₅O)(OH)]²⁻.", "B3LYP-D4": 1.74}, {"member": "picolinate, as C₆H₅NO₂", "note": "In [SiO₂(C₆H₄NO₂)(OH)]²⁻.", "B3LYP-D4": 1.947}, {"member": "salicylate, as C₇H₆O₃", "note": "In [SiO(C₇H₄O₃)(OH)₂]²⁻.", "B3LYP-D4": 1.696}, {"member": "silicate, as H₄SiO₄", "note": "In [SiO(H₂SiO₄)(OH)₂]²⁻.", "B3LYP-D4": 1.672}]}]}